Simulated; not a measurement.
{"formula": "SnGe7Te8", "space_group": "R3m", "property": "point defect", "of": {"defect": "As on Ge's site", "site": ["Ge", "9b", 0.1672, 0.8328, 0.3267]}, "method": {"name": "r²SCAN+rVV10 supercell at one k-point, searched from several starting structures in PBEsol, corrected for its size, and set against HSE06's band edges, with the energies from a larger supercell of 128 atoms at four k-points", "program": "VASP 6.6.1, with our DFT code for the band edges and the permittivity, and pydefect 0.10.1 for the correction", "known_error": "Twenty donors' levels were 0.15 eV from measured ones on average, but the seven deeper than 0.1 eV were 0.4 off and the worst 1.4; formation energies were 0.5 eV off for Schottky and Frenkel pairs, nearly all in halides, and a like calculation of neutral oxygen vacancies was 0.8 eV off; those tests had no larger supercell."}, "notes": ["Only the nearest neighbours are listed, so longer bonds may be left out.", "The remaining notes are on the crystal's structure and ground state.", "The ground state's two gaps alone don't show whether spin–orbit coupling has inverted the bands."], "caution": "Some of these results are doubtful; see the notes after them.", "structure": {"cell": {"a": 8.415, "c": 21.837}, "sites": [["Sn", "3a", 0, 0, 0], ["Ge", "3a", 0, 0, 0.4979], ["Ge", "9b", 0.1672, 0.8328, 0.3267], ["Ge", "9b", 0.1662, 0.8338, 0.8279], ["Te", "3a", 0, 0, 0.2611], ["Te", "3a", 0, 0, 0.7614], ["Te", "9b", 0.1619, 0.8381, 0.5923], ["Te", "9b", 0.1685, 0.8315, 0.0964]], "relaxed_in": "r²SCAN+rVV10", "starting_structure": "an ordered model of a disordered alloy, made by putting other elements into a structure from the Materials Project or the Crystallography Open Database and relaxing it with the learned potential PET-OMat"}, "values": {"host_band_gap_eV": 0.56, "stable_charges": null, "transition_levels": [{"charges": "+1/0", "above_valence_band_eV": null, "below_conduction_band_eV": null}], "formation_energy_with_fermi_level_at_valence_band_top_eV": {"+1": 0.5, "0": 0.9}, "formation_energy_with_fermi_level_in_mid_gap_eV": 0.78, "growth_for_these_energies": {"favours_the_defect": "most", "chemical_potentials_from_elements_at_0_K_eV": {"As": -0.07, "Ge": -0.04}, "in_equilibrium_with": ["the phases into which the crystal would decompose, in its place", "solid GeTe from Alexandria", "solid GeAs from the Materials Project", "solid SnGeTe₃ from Alexandria"]}, "unpaired_electrons": {"+1": 0, "0": 1}}, "ground_state": {"method": "r²SCAN+rVV10", "program": "our DFT code", "energy_above_hull_meV_per_atom": 30, "magnetic_order": "none"}, "notes_on_the_results": {"notes": ["Charges from +1 to −1 were calculated, in a supercell of 64 atoms whose images lie 12.1 Å apart. There, at one mean-value k-point, away from Γ, VASP relaxed ten defect structures with PBEsol, and then, with r²SCAN+rVV10, the best at each charge that the defect held. A relaxation stops, often at its first step in the second functional, once it is predicted to gain under 4 meV more in the first or 8 meV in the second, and that gain is counted. One that runs out of steps may have up to 50 meV left. The size correction (after Kumagai and Oba) uses a static permittivity of 34 to 93 by axis, from our DFT code's perturbation theory with r²SCAN. That functional gives this crystal a direct gap of only 0.38 eV, so the permittivity is a rough one, from a coarse k-mesh that avoids the points of high symmetry. Of three sites it is on the one that is lowest at a charge of +1, by 0.00 and 0.01 eV in PBEsol. Its other charges were started only there, and on another site its levels may differ.", "Aligned by the mean electrostatic potential, HSE06's valence-band top lies 0.08 eV below r²SCAN+rVV10's, and its conduction-band bottom 0.11 eV above r²SCAN+rVV10's, whose gap is 0.37 eV with the supercell's settings. These values leave out spin–orbit coupling, which narrows the ground state's gap by 0.02 eV. Unless it is said below, a deep level stays put while those edges move, so its depth changes by that edge's shift.", "With r²SCAN+rVV10, VASP also relaxed the states that the first supercell counted, and that come within 1 eV of being stable, in a larger supercell, of 128 atoms whose images lie 16.8 Å apart, and corrected them likewise. That changed their energies by +0.02 eV at +1 and +0.13 eV at 0. Those relaxations had one k-point, and the energies are from a last single point on a shifted 2×2×2 mesh, which is four k-points. In the first supercell the perfect crystal's atoms relaxed by 0.17 Å (root mean square) from the structure that gives its band edges, and in the larger by only 0.02 Å. So the first move is taken to be an artefact of that cell's one k-point, and those changes include undoing it. The search for the defect's site and structures, and for the charges that it holds, was made in the first cell, so a lower site or state may have been missed, and the bond lengths that are given here are rough. The results include those changes, while the structures and the energy of any state that wasn't run there are the first cell's. Counting from the valence-band top, the first cell alone gave (+1/0) at 0.29 eV. Not all of that is settled. A still larger cell might move (+1/0) by up to as much again, either way.", "Not every state passed its checks in the larger supercell: at a charge of −1, a carrier spread further into the band's own states there. So that cell gives no settled energy at a charge of −1. Any figure for that charge is only rough, and takes its change from the nearest states that passed, as +0.13 eV at −1. That leaves the list of stable charges and the level (+1/0) unsettled.", "The structure changes from the first supercell to the larger, by about 0.4 Å at a charge of 0. That is partly because the crystal's own move is undone. The energy at such a charge is the larger cell's, while any structure that is described for it is the first cell's, which a larger crystal may not have.", "It isn't known whether the defect can turn negative.", "At a charge of +1, it has 6 Te at 2.69 to 3.41 Å, where Ge had 6 Te at 2.81 to 3.30 Å. At a charge of 0, with one unpaired electron and 32% of the atoms' spin on one As, it has 6 Te at 2.68 to 3.42 Å, where Ge had 6 Te at 2.81 to 3.30 Å.", "These energies put the crystal 30 meV per atom above its competing phases of other formulas, which is within the functional's error, so it is taken as level with them, which narrows the chemical potentials' range or fixes them.", "No figures are given for its capture of a hole at a charge of 0, since the atoms' relaxation between the two charges was calculated only in the first supercell, whose k-point can distort them falsely.", "This method gives each carrier all of its band edge's move from r²SCAN to HSE06, or none of it, though a carrier may really take a part. Carriers in a wide orbital are given all of it, which raises the calculated state by 0.2 eV at a charge of −1, and may be too much. That leaves the list of stable charges unsettled.", "These numbers aren't settled, and are only for information. The charges that came out stable are +1 and 0. With the Fermi level at the valence-band top, the formation energy came out at 1.51 eV at a charge of −1. Counted from the valence-band top, the runs put the level (+1/0) at 0.40 eV.", "The remaining notes are on the crystal's structure and ground state.", "In r²SCAN+rVV10, a gap as narrow as this crystal's is often half the real one, or less."]}, "run_times": {"this_property": ["Our DFT code, r²SCAN single point, 2 runs (16 atoms): 9 s (3×3×3 k-mesh) and 27 s (108 k-points) on 4 vCPUs (Intel Xeon 6975P-C).", "Our DFT code, r²SCAN single point with band energies, 4 runs (16 atoms): from 13 s (4×4×4 k-mesh, bands at 3 k-points) to 1.9 min (4×4×4 k-mesh, bands at 50 k-points) on 4 vCPUs, summing to 3.2 min.", "Our DFT code, HSE06 single point with band energies (16 atoms, 50 k-points, bands at 3 k-points): 4.4 min on 16 vCPUs (AMD EPYC).", "Our DFT code, r²SCAN DFPT permittivity and Born charges with their ground state (16 atoms, 25 k-points): 4.3 min on 16 vCPUs (AMD EPYC).", "Our DFT code, r²SCAN DFPT Γ-point phonons with their ground state (16 atoms, 25 k-points): 29 min on 16 vCPUs (AMD EPYC).", "pydefect, finite-size charge corrections, 16 runs: 1 to 5 s each on 4 vCPUs, summing to 41 s.", "Its runs, timed or not, include those on the perfect crystal, and any on an element, but not those behind its hull of competing phases."]}}